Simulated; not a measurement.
{"material": "Fm-3m InTe(111) on Fm-3m Co₂MnSi(111)", "family": "joints between two conductors", "design": {"substrate": "Co2MnSi", "film": "InTe", "fit": 1}, "method": "One abrupt interface between two stoichiometric slabs in vacuum, at 0 K, with the film strained to the substrate. Indices are on the axes of each space group's standard setting. Each crystal was relaxed beforehand in r²SCAN+rVV10 in VASP. The learned potential PET-MAD ranked its faces and endings, and with D3 chose the arrangement, and but for magnetic metals and some other magnets set the film's thinning and inner displacements and each slab's far face, which DFT holds as they are. r²SCAN+rVV10 in our DFT code (PAW, 480 eV, dipole correction) relaxed up to 6 Å on each side of the interface, and the same atoms of each slab alone, for up to three pairs of endings. The values are those of the pair with the highest work of separation less the cost of its two cuts, which is the potential's less what the bare slabs gain in DFT.", "check_against_measurements": {"summary": "The works were compared with published values for 30 pairs. The 6 pairs of solid elements, whose values rest on estimated surface energies, were 0.27 J/m² off (root mean square), but the 24 of a metal on a carbide, nitride or boride, mostly measured as liquid drops and then raised by 28% (the median by which the solid metals' calculated surface energies exceed their liquids' measured surface tensions), were 1.3 J/m² too high on average, and their differences hardly beat predicting none (1.15 against 1.26 J/m²). The work functions of 41 faces, nearly all of elements, were 0.31 eV off, and 0.11 eV too low on average. Works between other compounds, and the distance, are unchecked. About a fifth of the library was added after this comparison: most of its magnets, ordered alloys and semimetals, every crystal of over 24 atoms, and those with Pr, Nd or a noble gas.", "properties": {"work of separation": {"bar": "missed, with an error in a change of 1.18 J/m², against a bar of 0.45 and 1.44 for predicting no change", "least_change_taken_as_resolved": "1.45 J/m²"}, "contact potential": {"bar": "missed, with an error in a change of 0.41 eV, against a bar of 0.30 and 0.82 for predicting no change", "least_change_taken_as_resolved": "0.45 eV"}}}, "warnings": ["Nothing tests how far the two crystals would react in time, or whether this interface could be grown. Other faces, endings or oxygen contents can give very different values."], "caution": "Some of these results are doubtful; see the notes after them.", "substrate": {"formula": "Co2MnSi", "space_group": "Fm-3m", "lattice_lengths_A": [5.573, 5.573, 5.573], "face": "(111)", "cells_in_the_ending": 1, "outer_planes_before_relaxing": "Mn, Co at 0.8 Å, Si at 1.6 Å, Co at 2.4 Å", "on_the_relaxed_bare_face": "each element's outermost atom lies at a depth of 0.0 Å for Mn, 1.0 Å for Co and 1.7 Å for Si", "bare_work_function_eV": 4.14}, "film": {"formula": "InTe", "space_group": "Fm-3m", "lattice_lengths_A": [6.197, 6.197, 6.197], "face": "(111)", "cells_in_the_ending": 1, "outer_planes_before_relaxing": "Te, In at 1.8 Å", "on_the_relaxed_bare_face": "each element's outermost atom lies at a depth of 0.0 Å for Te and 1.4 Å for In", "note": "The lattice lengths are the unstrained crystal's, and the bare levels the strained film's.", "bare_work_function_eV": 5.08}, "fit": "3 cells of InTe(111) on 4 of Co₂MnSi(111), with [11-2] along [10-1], in 53.8 Å² and 88 atoms; the film is strained by +3.8% and +3.8% in the plane and −4.2% along its normal", "values": {"work_of_separation_J_per_m2": 2.14, "shortest_distance_across_A": 2.55, "contact_potential_eV": 0.94}, "standard_errors": {"work_of_separation_J_per_m2": 0.02, "contact_potential_eV": 0.36}, "definitions": {"work_of_separation_J_per_m2": "The energy to part the interface into two relaxed slabs, with the film still strained.", "shortest_distance_across_A": "The shortest distance between an atom of the substrate and one of the film.", "contact_potential_eV": "The film's work function less the substrate's, on the bare faces that join.", "standard_errors": "Rough allowances for tied endings, a field in a slab, charge in r²SCAN's bands or a semimetal's gap on the k-mesh. They aren't statistical, and leave out the method's own error."}, "search": ["the learned potential PET-MAD, with D3's dispersion, relaxed 48 placings of 6 pairs of endings, and has a work of separation of 2.54 J/m² for this one", "Co₂MnSi ends, before relaxing and in one cell of its face, in Mn, Co at 0.8 Å, Si at 1.6 Å, Co at 2.4 Å", "InTe ends, before relaxing and in one cell of its face, in Te, In at 1.8 Å", "the potential has no spin, and was given Ni in place of Co", "in the search, ferromagnetic Co₂MnSi kept its bulk's structure throughout"], "other_endings": ["in the same DFT with Co₂MnSi ending in Co, Mn at 0.8 Å, Co at 1.6 Å, Si at 2.4 Å and InTe ending in In, Te at 1.8 Å, which ranks 0.05 J/m² behind: contact potential +0.23 eV and work of separation 2.18 J/m², with a bare work function of 3.93 eV for Co₂MnSi, a bare work function of 4.15 eV for InTe and In–Co nearest across (its joined cell's furthest atom, of In, moved 1.42 Å; less sure, for a rearranged joined cell and the start of a reaction or of mixing)", "in the same DFT with InTe ending in In, Te at 1.8 Å, which ranks 0.41 J/m² behind: contact potential +0.02 eV and work of separation 1.73 J/m², with a bare work function of 4.15 eV for InTe and In–Co nearest across (its joined cell's furthest atom, of In, moved 0.91 Å; less sure, for an unsettled relaxation)", "another pair of endings ties with the first, in this ranking or in the potential's alone, so its values could have come first"], "bonding": "shortest distance across 2.55 Å (Te–Co, the film's atom first); contacts within 1.17 times their covalent radii and 0.7 Å of both atoms' shortest: Te–Co 5.6 per nm² at 2.55 Å, Te–Mn 16.7 per nm² at 2.71–2.78 Å, In–Co 1.9 per nm² at 2.72 Å, In–Mn 5.6 per nm² at 2.87 Å", "structure": {"cell_A": [[7.881, 0.0, 0.0], [-3.941, 6.826, 0.0], [0.0, 0.0, 40.32]], "symbols": "Co Si Co Mn Co Si Co Mn Co Si Co Mn Co Si Co Mn Co Si Co Mn Co Si Co Mn Co Si Co Mn Co Si Co Mn Co Si Co Mn Co Si Co Mn Co Si Co Mn Co Si Co Mn Co Si Co Mn Co Si Co Mn Co Si Co Mn Co Si Co Mn In Te In Te In Te In Te In Te In Te In Te In Te In Te In Te In Te In Te", "substrate_atoms": 64, "positions_from_the_learned_potential_A": [[0.0, 0.0, 7.08], [1.97, 1.14, 7.88], [0.0, 2.28, 8.68], [0.0, 0.0, 9.49], [1.97, 1.14, 10.29], [0.0, 2.28, 11.1], [0.0, 0.0, 11.9], [1.97, 1.14, 12.71], [0.0, 2.28, 13.51], [0.0, 0.0, 14.31], [1.97, 1.14, 15.12], [-0.0, 2.28, 15.92], [0.0, 0.0, 16.73], [1.97, 1.14, 17.53], [-0.0, 2.28, 18.34], [0.0, 0.0, 19.14], [-1.97, 3.41, 7.08], [-0.0, 4.55, 7.88], [-1.97, 5.69, 8.68], [-1.97, 3.41, 9.49], [-0.0, 4.55, 10.29], [-1.97, 5.69, 11.1], [-1.97, 3.41, 11.9], [-0.0, 4.55, 12.71], [-1.97, 5.69, 13.51], [-1.97, 3.41, 14.31], [-0.0, 4.55, 15.12], [-1.97, 5.69, 15.92], [-1.97, 3.41, 16.73], [-0.0, 4.55, 17.53], [-1.97, 5.69, 18.34], [-1.97, 3.41, 19.14], [3.94, 0.0, 7.08], [5.91, 1.14, 7.88], [3.94, 2.28, 8.68], [3.94, 0.0, 9.49], [5.91, 1.14, 10.29], [3.94, 2.28, 11.1], [3.94, 0.0, 11.9], [5.91, 1.14, 12.71], [3.94, 2.28, 13.51], [3.94, 0.0, 14.31], [5.91, 1.14, 15.12], [3.94, 2.28, 15.92], [3.94, 0.0, 16.73], [5.91, 1.14, 17.53], [3.94, 2.28, 18.34], [3.94, 0.0, 19.14], [1.97, 3.41, 7.08], [3.94, 4.55, 7.88], [1.97, 5.69, 8.68], [1.97, 3.41, 9.49], [3.94, 4.55, 10.29], [1.97, 5.69, 11.1], [1.97, 3.41, 11.9], [3.94, 4.55, 12.71], [1.97, 5.69, 13.51], [1.97, 3.41, 14.31], [3.94, 4.55, 15.12], [1.97, 5.69, 15.92], [1.97, 3.41, 16.73], [3.94, 4.55, 17.53], [1.97, 5.69, 18.34], [1.97, 3.41, 19.14], [1.86, 5.68, 33.24], [4.49, 1.13, 31.41], [7.12, 1.13, 29.67], [1.86, 5.68, 27.95], [4.49, 1.13, 26.23], [7.11, 1.07, 24.57], [1.99, 5.69, 20.88], [3.91, 2.22, 20.73], [1.86, 1.13, 33.24], [0.54, 3.41, 31.41], [3.18, 3.41, 29.67], [1.86, 1.13, 27.95], [0.55, 3.41, 26.23], [3.14, 3.48, 24.57], [1.89, 1.14, 23.03], [0.02, 2.3, 20.73], [5.8, 3.4, 33.24], [4.49, 5.68, 31.41], [-0.76, 5.68, 29.67], [5.81, 3.41, 27.95], [4.49, 5.68, 26.23], [-0.71, 5.7, 24.61], [5.83, 3.41, 23.04], [-2.0, 5.72, 20.73]], "relaxed_positions_A": [[0.0, 0.0, 7.08], [1.97, 1.14, 7.88], [0.0, 2.28, 8.68], [0.0, 0.0, 9.49], [1.97, 1.14, 10.29], [0.0, 2.28, 11.1], [0.0, 0.0, 11.9], [1.97, 1.14, 12.71], [0.0, 2.28, 13.51], [-0.0, -0.0, 14.32], [1.97, 1.14, 15.11], [-0.0, 2.28, 15.9], [-0.0, 0.0, 16.75], [1.97, 1.14, 17.5], [0.02, 2.28, 18.22], [-0.04, 0.01, 19.24], [-1.97, 3.41, 7.08], [0.0, 4.55, 7.88], [-1.97, 5.69, 8.68], [-1.97, 3.41, 9.49], [0.0, 4.55, 10.29], [-1.97, 5.69, 11.1], [-1.97, 3.41, 11.9], [0.0, 4.55, 12.71], [-1.97, 5.69, 13.51], [-1.97, 3.41, 14.32], [-0.0, 4.55, 15.13], [-1.97, 5.69, 15.9], [-1.97, 3.41, 16.74], [0.01, 4.56, 17.56], [-1.99, 5.7, 18.22], [-1.98, 3.41, 19.22], [3.94, 0.0, 7.08], [5.91, 1.14, 7.88], [3.94, 2.28, 8.68], [3.94, 0.0, 9.49], [5.91, 1.14, 10.29], [3.94, 2.28, 11.1], [3.94, 0.0, 11.9], [5.91, 1.14, 12.71], [3.94, 2.28, 13.51], [3.94, -0.0, 14.32], [5.91, 1.14, 15.13], [3.94, 2.28, 15.9], [3.94, -0.0, 16.75], [5.92, 1.13, 17.56], [3.93, 2.26, 18.22], [3.95, -0.04, 19.24], [1.97, 3.41, 7.08], [3.94, 4.55, 7.88], [1.97, 5.69, 8.68], [1.97, 3.41, 9.49], [3.94, 4.55, 10.29], [1.97, 5.69, 11.1], [1.97, 3.41, 11.9], [3.94, 4.55, 12.71], [1.97, 5.69, 13.51], [1.97, 3.42, 14.32], [3.94, 4.55, 15.13], [1.97, 5.69, 15.92], [1.97, 3.41, 16.75], [3.93, 4.55, 17.57], [1.97, 5.69, 18.31], [2.0, 3.45, 19.24], [1.91, 5.69, 33.15], [4.54, 1.14, 31.32], [7.17, 1.14, 29.58], [1.92, 5.69, 27.86], [4.54, 1.14, 26.14], [7.15, 1.1, 24.49], [1.97, 5.69, 21.03], [3.94, 2.2, 20.77], [1.91, 1.14, 33.15], [0.6, 3.41, 31.32], [3.23, 3.41, 29.58], [1.92, 1.14, 27.86], [0.6, 3.42, 26.14], [3.22, 3.45, 24.5], [1.93, 1.14, 22.98], [0.05, 2.32, 20.77], [5.85, 3.41, 33.15], [4.54, 5.69, 31.32], [-0.71, 5.69, 29.58], [5.86, 3.42, 27.86], [4.54, 5.69, 26.14], [-0.66, 5.68, 24.5], [5.87, 3.41, 22.93], [-2.02, 5.72, 20.77]], "largest_force_eV_per_A": 0.062}, "notes_on_the_results": {"warnings": ["The joined cell has rearranged, moving an atom of In in InTe by 1.7 Å, and another search could end elsewhere."]}, "run_times": ["structure search with the learned potential PET-MAD and D3 (88 atoms): 145 s on 16 vCPUs (AMD EPYC).", "r²SCAN+rVV10 relaxation of a slab in our DFT code, 7 runs (24 to 88 atoms): 45 to 3,794 s each on 16 vCPUs (AMD EPYC, Intel Xeon).", "r²SCAN+rVV10 single point of a slab in our DFT code, 3 runs (88 atoms): 418 to 1,038 s each on 60 vCPUs (AMD EPYC, Intel Xeon).", "r²SCAN+rVV10 single point of a slab in our DFT code, 4 runs (24 to 64 atoms): 60 to 440 s each on 16 vCPUs (AMD EPYC, Intel Xeon).", "r²SCAN+rVV10 relaxation of a slab in our DFT code, 2 runs (88 atoms): 6,743 to 9,550 s each on 16 vCPUs (Intel Xeon)."]}